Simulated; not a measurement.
{"series": "on α-cristobalite SiO₂(101) with 4.9 single silanols per nm²: first a precursor of Mo binds at O–H and loses Cl as HCl; and in this step H₂S replaces the grafted group's Cl with SH, releasing HCl", "what_changes": "the rest of the precursor", "about": "These values are gathered from the members' own records, and the series may have further members that aren't given here. A pair of members is compared in the methods that have both. The methods disagree on it if two put it in opposite orders, each by more than any stated margin, and it's otherwise too close to tell if one is within that margin. Signs are counted likewise. A percentage is null where the mean size is within the margin. Agreement between methods doesn't show that they're right.", "quantities": [{"quantity": "the barrier from the lowest earlier minimum on the surface to the saddle, in eV", "methods_and_checks": ["Plane-wave PAW DFT on slabs in the DFT code, with no zero-point terms. A learned potential proposed the structures, r²SCAN+rVV10 converged them, and any other method is a single point on those. This sort of step missed our check against measurements. Against 4 measured apparent activation energies, of silanes with silica's OH and of water with Al–CH₃, with zero-point terms added, r²SCAN+rVV10 was off by 0.27 eV on average (31% of their mean size), and too low in 2. On the same structures the error was 0.26 eV (30%) in HSE06-D3(BJ), 0.28 eV (33%) in rev-vdW-DF2, 0.48 eV (56%) in RPBE. Of 5 differences over 0.3 eV between those cases, r²SCAN+rVV10 had the right sign in 3, and was off by 0.45 eV (55%) on average. One reference was measured in supercritical CO₂, and one is our slope through two measured rates. No barrier of a metal precursor, or on a nitride, was checked. As a rough test of energies, one molecule's ligand exchanges in r²SCAN+rVV10 released this share of a whole cycle's measured heat, which includes the film's condensation: 72% for Al₂O₃. RPBE has no dispersion term, so can put a state that dispersion binds, as it does a large adsorbed molecule, far too high. The methods' agreement is therefore also counted without it. A value “on a cluster” is a hybrid's on the slab, corrected to the named method on a cluster that is cut from it, and so isn't independent of that hybrid's."], "members": [{"member": "MoCl₅", "r²SCAN+rVV10": 0.72, "CCSD(T) on a cluster": 0.76, "HSE06-D3(BJ)": 0.65, "rev-vdW-DF2": 0.7, "RPBE": 0.69, "ωB97M-V on a cluster": 0.74}, {"member": "MoOCl₄", "r²SCAN+rVV10": 0.54, "CCSD(T) on a cluster": 0.71, "HSE06-D3(BJ)": 0.57, "rev-vdW-DF2": 0.5, "RPBE": 0.45, "ωB97M-V": 0.69}], "agreement": {"margin": 0.03, "all methods but CCSD(T) on a cluster and RPBE and ωB97M-V on a cluster": {"on_each_member's_sign": {"agree": 2, "disagree": 0}, "on_each_pair's_order": {"agree": 1, "disagree": 0}}, "all methods": {"on_each_member's_sign": {"agree": 2, "disagree": 0}, "on_each_pair's_order": {"agree": 1, "disagree": 0}}, "HSE06-D3(BJ) against r²SCAN+rVV10": {"on_each_member's_sign": {"agree": 2, "disagree": 0}, "on_each_pair's_order": {"agree": 1, "disagree": 0}, "mean_difference": -0.02, "mean_absolute_difference_as_percent_of_the_mean_size": 7.9, "mean_absolute_difference_in_changes_between_members_as_percent_of_their_mean_size": 55.6}, "rev-vdW-DF2 against r²SCAN+rVV10": {"on_each_member's_sign": {"agree": 2, "disagree": 0}, "on_each_pair's_order": {"agree": 1, "disagree": 0}, "mean_difference": -0.03, "mean_absolute_difference_as_percent_of_the_mean_size": 4.8, "mean_absolute_difference_in_changes_between_members_as_percent_of_their_mean_size": 11.1}, "CCSD(T) on a cluster against r²SCAN+rVV10": {"on_each_member's_sign": {"agree": 2, "disagree": 0}, "on_each_pair's_order": {"agree": 1, "disagree": 0}, "mean_difference": 0.105, "mean_absolute_difference_as_percent_of_the_mean_size": 16.7, "mean_absolute_difference_in_changes_between_members_as_percent_of_their_mean_size": 72.2}, "RPBE against r²SCAN+rVV10": {"on_each_member's_sign": {"agree": 2, "disagree": 0}, "on_each_pair's_order": {"agree": 1, "disagree": 0}, "mean_difference": -0.06, "mean_absolute_difference_as_percent_of_the_mean_size": 9.5, "mean_absolute_difference_in_changes_between_members_as_percent_of_their_mean_size": 33.3}}}, {"quantity": "the largest rise on the whole way from the reactants to the products, any desorption included, in eV", "methods_and_checks": ["Plane-wave PAW DFT on slabs in the DFT code, with no zero-point terms. A learned potential proposed the structures, r²SCAN+rVV10 converged them, and any other method is a single point on those. This sort of step missed our check against measurements. Against 4 measured apparent activation energies, of silanes with silica's OH and of water with Al–CH₃, with zero-point terms added, r²SCAN+rVV10 was off by 0.27 eV on average (31% of their mean size), and too low in 2. On the same structures the error was 0.26 eV (30%) in HSE06-D3(BJ), 0.28 eV (33%) in rev-vdW-DF2, 0.48 eV (56%) in RPBE. Of 5 differences over 0.3 eV between those cases, r²SCAN+rVV10 had the right sign in 3, and was off by 0.45 eV (55%) on average. One reference was measured in supercritical CO₂, and one is our slope through two measured rates. No barrier of a metal precursor, or on a nitride, was checked. As a rough test of energies, one molecule's ligand exchanges in r²SCAN+rVV10 released this share of a whole cycle's measured heat, which includes the film's condensation: 72% for Al₂O₃. RPBE has no dispersion term, so can put a state that dispersion binds, as it does a large adsorbed molecule, far too high. The methods' agreement is therefore also counted without it. A value “on a cluster” is a hybrid's on the slab, corrected to the named method on a cluster that is cut from it, and so isn't independent of that hybrid's."], "members": [{"member": "MoCl₅", "r²SCAN+rVV10": 0.85, "CCSD(T) on a cluster": 0.76, "HSE06-D3(BJ)": 0.73, "rev-vdW-DF2": 0.8, "RPBE": 0.71, "ωB97M-V on a cluster": 0.74}, {"member": "MoOCl₄", "r²SCAN+rVV10": 0.74, "HSE06-D3(BJ)": 0.66, "rev-vdW-DF2": 0.67, "RPBE": 0.45, "ωB97M-V": 0.69}], "agreement": {"margin": 0.03, "all methods but CCSD(T) on a cluster and RPBE and ωB97M-V on a cluster": {"on_each_member's_sign": {"agree": 2, "disagree": 0}, "on_each_pair's_order": {"agree": 1, "disagree": 0}}, "all methods": {"on_each_member's_sign": {"agree": 2, "disagree": 0}, "on_each_pair's_order": {"agree": 1, "disagree": 0}}, "HSE06-D3(BJ) against r²SCAN+rVV10": {"on_each_member's_sign": {"agree": 2, "disagree": 0}, "on_each_pair's_order": {"agree": 1, "disagree": 0}, "mean_difference": -0.1, "mean_absolute_difference_as_percent_of_the_mean_size": 12.6, "mean_absolute_difference_in_changes_between_members_as_percent_of_their_mean_size": 36.4}, "rev-vdW-DF2 against r²SCAN+rVV10": {"on_each_member's_sign": {"agree": 2, "disagree": 0}, "on_each_pair's_order": {"agree": 1, "disagree": 0}, "mean_difference": -0.06, "mean_absolute_difference_as_percent_of_the_mean_size": 7.5, "mean_absolute_difference_in_changes_between_members_as_percent_of_their_mean_size": 18.2}, "RPBE against r²SCAN+rVV10": {"on_each_member's_sign": {"agree": 2, "disagree": 0}, "on_each_pair's_order": {"agree": 1, "disagree": 0}, "mean_difference": -0.215, "mean_absolute_difference_as_percent_of_the_mean_size": 27.0, "mean_absolute_difference_in_changes_between_members_as_percent_of_their_mean_size": 136.4}}}, {"quantity": "the saddle's energy from the gas, in eV", "methods_and_checks": ["Plane-wave PAW DFT on slabs in the DFT code, with no zero-point terms. A learned potential proposed the structures, r²SCAN+rVV10 converged them, and any other method is a single point on those. This sort of step missed our check against measurements. Against 4 measured apparent activation energies, of silanes with silica's OH and of water with Al–CH₃, with zero-point terms added, r²SCAN+rVV10 was off by 0.27 eV on average (31% of their mean size), and too low in 2. On the same structures the error was 0.26 eV (30%) in HSE06-D3(BJ), 0.28 eV (33%) in rev-vdW-DF2, 0.48 eV (56%) in RPBE. Of 5 differences over 0.3 eV between those cases, r²SCAN+rVV10 had the right sign in 3, and was off by 0.45 eV (55%) on average. One reference was measured in supercritical CO₂, and one is our slope through two measured rates. No barrier of a metal precursor, or on a nitride, was checked. As a rough test of energies, one molecule's ligand exchanges in r²SCAN+rVV10 released this share of a whole cycle's measured heat, which includes the film's condensation: 72% for Al₂O₃. RPBE has no dispersion term, so can put a state that dispersion binds, as it does a large adsorbed molecule, far too high. The methods' agreement is therefore also counted without it. A value “on a cluster” is a hybrid's on the slab, corrected to the named method on a cluster that is cut from it, and so isn't independent of that hybrid's."], "members": [{"member": "MoCl₅", "r²SCAN+rVV10": -0.05, "CCSD(T) on a cluster": 0.06, "HSE06-D3(BJ)": -0.06, "rev-vdW-DF2": 0.01, "RPBE": 0.71, "ωB97M-V on a cluster": 0.08}, {"member": "MoOCl₄", "r²SCAN+rVV10": 0.06, "HSE06-D3(BJ)": 0.08, "rev-vdW-DF2": 0.05, "RPBE": 0.33, "ωB97M-V": 0.28}], "agreement": {"margin": 0.03, "all methods but CCSD(T) on a cluster and RPBE and ωB97M-V on a cluster": {"on_each_member's_sign": {"agree": 1, "disagree": 0, "too_close_to_tell": 1}, "on_each_pair's_order": {"agree": 1, "disagree": 0}}, "all methods": {"on_each_member's_sign": {"agree": 1, "disagree": 1}, "on_each_pair's_order": {"agree": 0, "disagree": 1}}, "HSE06-D3(BJ) against r²SCAN+rVV10": {"on_each_member's_sign": {"agree": 2, "disagree": 0}, "on_each_pair's_order": {"agree": 1, "disagree": 0}, "mean_difference": 0.005, "mean_absolute_difference_as_percent_of_the_mean_size": 27.3, "mean_absolute_difference_in_changes_between_members_as_percent_of_their_mean_size": 27.3}, "rev-vdW-DF2 against r²SCAN+rVV10": {"on_each_member's_sign": {"agree": 1, "disagree": 0, "too_close_to_tell": 1}, "on_each_pair's_order": {"agree": 1, "disagree": 0}, "mean_difference": 0.025, "mean_absolute_difference_as_percent_of_the_mean_size": 63.6, "mean_absolute_difference_in_changes_between_members_as_percent_of_their_mean_size": 63.6}, "RPBE against r²SCAN+rVV10": {"on_each_member's_sign": {"agree": 1, "disagree": 1}, "on_each_pair's_order": {"agree": 0, "disagree": 1}, "mean_difference": 0.515, "mean_absolute_difference_as_percent_of_the_mean_size": 936.4, "mean_absolute_difference_in_changes_between_members_as_percent_of_their_mean_size": 445.5}}}, {"quantity": "the adsorption energy, in eV", "methods_and_checks": ["Plane-wave PAW DFT on slabs in the DFT code, with no zero-point terms. A learned potential proposed the structures, r²SCAN+rVV10 converged them, and any other method is a single point on those. This sort of step missed our check against measurements. Against 4 measured apparent activation energies, of silanes with silica's OH and of water with Al–CH₃, with zero-point terms added, r²SCAN+rVV10 was off by 0.27 eV on average (31% of their mean size), and too low in 2. On the same structures the error was 0.26 eV (30%) in HSE06-D3(BJ), 0.28 eV (33%) in rev-vdW-DF2, 0.48 eV (56%) in RPBE. Of 5 differences over 0.3 eV between those cases, r²SCAN+rVV10 had the right sign in 3, and was off by 0.45 eV (55%) on average. One reference was measured in supercritical CO₂, and one is our slope through two measured rates. No barrier of a metal precursor, or on a nitride, was checked. As a rough test of energies, one molecule's ligand exchanges in r²SCAN+rVV10 released this share of a whole cycle's measured heat, which includes the film's condensation: 72% for Al₂O₃. RPBE has no dispersion term, so can put a state that dispersion binds, as it does a large adsorbed molecule, far too high. The methods' agreement is therefore also counted without it. A value “on a cluster” is a hybrid's on the slab, corrected to the named method on a cluster that is cut from it, and so isn't independent of that hybrid's."], "members": [{"member": "MoCl₅", "r²SCAN+rVV10": -0.77, "CCSD(T) on a cluster": -0.7, "HSE06-D3(BJ)": -0.71, "rev-vdW-DF2": -0.7, "RPBE": 0.02, "ωB97M-V on a cluster": -0.66}, {"member": "MoOCl₄", "r²SCAN+rVV10": -0.48, "HSE06-D3(BJ)": -0.49, "rev-vdW-DF2": -0.45, "RPBE": -0.12, "ωB97M-V": -0.41}], "agreement": {"margin": 0.03, "all methods but CCSD(T) on a cluster and RPBE and ωB97M-V on a cluster": {"on_each_member's_sign": {"agree": 2, "disagree": 0}, "on_each_pair's_order": {"agree": 1, "disagree": 0}}, "all methods": {"on_each_member's_sign": {"agree": 1, "disagree": 0, "too_close_to_tell": 1}, "on_each_pair's_order": {"agree": 0, "disagree": 1}}, "HSE06-D3(BJ) against r²SCAN+rVV10": {"on_each_member's_sign": {"agree": 2, "disagree": 0}, "on_each_pair's_order": {"agree": 1, "disagree": 0}, "mean_difference": 0.025, "mean_absolute_difference_as_percent_of_the_mean_size": 5.6, "mean_absolute_difference_in_changes_between_members_as_percent_of_their_mean_size": 24.1}, "rev-vdW-DF2 against r²SCAN+rVV10": {"on_each_member's_sign": {"agree": 2, "disagree": 0}, "on_each_pair's_order": {"agree": 1, "disagree": 0}, "mean_difference": 0.05, "mean_absolute_difference_as_percent_of_the_mean_size": 8.0, "mean_absolute_difference_in_changes_between_members_as_percent_of_their_mean_size": 13.8}, "RPBE against r²SCAN+rVV10": {"on_each_member's_sign": {"agree": 1, "disagree": 0, "too_close_to_tell": 1}, "on_each_pair's_order": {"agree": 0, "disagree": 1}, "mean_difference": 0.575, "mean_absolute_difference_as_percent_of_the_mean_size": 92.0, "mean_absolute_difference_in_changes_between_members_as_percent_of_their_mean_size": 148.3}}}, {"quantity": "the reaction energy, in eV", "methods_and_checks": ["Plane-wave PAW DFT on slabs in the DFT code, with no zero-point terms. A learned potential proposed the structures, r²SCAN+rVV10 converged them, and any other method is a single point on those. This sort of step missed our check against measurements. Against 4 measured apparent activation energies, of silanes with silica's OH and of water with Al–CH₃, with zero-point terms added, r²SCAN+rVV10 was off by 0.27 eV on average (31% of their mean size), and too low in 2. On the same structures the error was 0.26 eV (30%) in HSE06-D3(BJ), 0.28 eV (33%) in rev-vdW-DF2, 0.48 eV (56%) in RPBE. Of 5 differences over 0.3 eV between those cases, r²SCAN+rVV10 had the right sign in 3, and was off by 0.45 eV (55%) on average. One reference was measured in supercritical CO₂, and one is our slope through two measured rates. No barrier of a metal precursor, or on a nitride, was checked. As a rough test of energies, one molecule's ligand exchanges in r²SCAN+rVV10 released this share of a whole cycle's measured heat, which includes the film's condensation: 72% for Al₂O₃. RPBE has no dispersion term, so can put a state that dispersion binds, as it does a large adsorbed molecule, far too high. The methods' agreement is therefore also counted without it. A value “on a cluster” is a hybrid's on the slab, corrected to the named method on a cluster that is cut from it, and so isn't independent of that hybrid's."], "members": [{"member": "MoCl₅", "r²SCAN+rVV10": -0.11, "HSE06-D3(BJ)": -0.15, "rev-vdW-DF2": -0.12, "RPBE": -0.08}, {"member": "MoOCl₄", "r²SCAN+rVV10": 0.2, "HSE06-D3(BJ)": 0.12, "rev-vdW-DF2": 0.17, "RPBE": 0.18, "ωB97M-V": 0.18}], "agreement": {"margin": 0.03, "all methods but RPBE": {"on_each_member's_sign": {"agree": 2, "disagree": 0}, "on_each_pair's_order": {"agree": 1, "disagree": 0}}, "all methods": {"on_each_member's_sign": {"agree": 2, "disagree": 0}, "on_each_pair's_order": {"agree": 1, "disagree": 0}}, "HSE06-D3(BJ) against r²SCAN+rVV10": {"on_each_member's_sign": {"agree": 2, "disagree": 0}, "on_each_pair's_order": {"agree": 1, "disagree": 0}, "mean_difference": -0.06, "mean_absolute_difference_as_percent_of_the_mean_size": 38.7, "mean_absolute_difference_in_changes_between_members_as_percent_of_their_mean_size": 12.9}, "rev-vdW-DF2 against r²SCAN+rVV10": {"on_each_member's_sign": {"agree": 2, "disagree": 0}, "on_each_pair's_order": {"agree": 1, "disagree": 0}, "mean_difference": -0.02, "mean_absolute_difference_as_percent_of_the_mean_size": 12.9, "mean_absolute_difference_in_changes_between_members_as_percent_of_their_mean_size": 6.5}, "RPBE against r²SCAN+rVV10": {"on_each_member's_sign": {"agree": 2, "disagree": 0}, "on_each_pair's_order": {"agree": 1, "disagree": 0}, "mean_difference": 0.005, "mean_absolute_difference_as_percent_of_the_mean_size": 16.1, "mean_absolute_difference_in_changes_between_members_as_percent_of_their_mean_size": 16.1}}}]}